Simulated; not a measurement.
{"formula": "K3Mg2USe6", "space_group": "C2/m", "property": "band gap", "method": {"name": "HSE06, without phonons or spin–orbit coupling", "program": "dft", "known_error": "We have no test on such magnets, and in our tests on four magnetic dioxides of actinides HSE06 missed the measured gap by 0.3 eV on average."}, "notes": ["Whether the gap is direct is judged in the zone of the magnetic cell, which is twice as large as the crystal's primitive cell and folds its bands.", "Spin–orbit coupling, which is left out, splits a partly filled f shell, and may change this gap markedly.", "The remaining notes are on the crystal's structure and ground state.", "A partly filled 5f shell has several states in r²SCAN, and a calculation can end in one that is up to 0.1 eV per atom above the lowest, with another gap and another ranking of the magnetic orders.", "The ground state's moments on uranium are the spins alone, without the orbital moments that spin–orbit coupling brings. The real moments on uranium, and their order, may be quite different, or they may vanish.", "r²SCAN puts the filled 5f levels of uranium too high and the empty ones too low, so the real gap may be much wider than r²SCAN's.", "r²SCAN+rVV10 can choose the wrong magnetic order, or give one to a crystal that really has none."], "caution": "The crystal's structure or ground state is in some doubt; see the notes after the results.", "structure": {"cell": {"a": 6.995, "b": 12.119, "c": 7.9, "beta": 107.14}, "sites": [["K", "2a", 0, 0, 0], ["K", "4g", 0, 0.3315, 0], ["Mg", "4h", 0, 0.1664, 0.5], ["U", "2d", 0, 0.5, 0.5], ["Se", "4i", 0.2353, 0, 0.7006], ["Se", "8j", 0.2326, 0.3341, 0.7]], "relaxed_in": "r²SCAN+rVV10", "starting_structure": "a calculated one from the Alexandria database"}, "values": {"band_gap_eV": 2.24, "gap_type": "indirect", "least_direct_gap_eV": 2.28, "band_gap_with_spin_orbit_eV": null}, "ground_state": {"method": "r²SCAN+rVV10", "program": "dft", "energy_above_hull_meV_per_atom": 0, "band_gap_eV": 1.48, "band_gap_with_spin_orbit_eV": 1.26, "magnetic_order": "antiferromagnetic"}, "notes_on_the_results": {"notes": ["HSE06 with spin–orbit coupling isn't set up here for magnets. The change that the coupling makes in r²SCAN+rVV10 would leave a gap of 2.02 eV, but what it does to this partly filled shell there needn't hold in HSE06.", "The remaining notes are on the crystal's structure and ground state.", "The ground state's band edges weren't searched for again with spin–orbit coupling, so its gap with that may be too wide."]}, "run_times": {"this_property": ["HSE06 single point with band energies, 2 runs (24 atoms, 18 k-points, bands at 7 k-points, spin-polarised): 13 to 19 min each on 32 vCPUs.", "PBEsol+U single point, 2 runs (24 atoms, 6 k-points, spin-polarised): 36 s to 2.8 min each on 4 vCPUs (Intel Xeon).", "PBEsol+U search for the lowest filling of the orbitals (24 atoms, 6 k-points, spin-polarised, light settings): 6.6 min on 4 vCPUs (Intel Xeon).", "Together these used 18 vCPU-hours."]}}